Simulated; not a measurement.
{"formula": "Li(O2)4", "space_group": "R-3m", "property": "band gap", "method": {"name": "HSE06, without phonons or spin–orbit coupling", "program": "dft", "known_error": "In our tests HSE06 and r²SCAN disagreed on which magnets are half-metals, as on Co₂MnSi and Co₂FeSi, and we have no test of one spin's gap against measurement."}, "notes": ["HSE06 exaggerates a metal's splitting of the spins, and can make a half-metal of one that really has no such gap, or no moments.", "The calculation keeps the crystal's symmetry, so it could miss a gap that needs orbitals or charges to order, or atoms to pair.", "The remaining notes are on the crystal's structure and ground state.", "r²SCAN can give a metal moments that are too large, or that the real one lacks, and can choose the wrong order."], "caution": "The crystal's structure or ground state is in some doubt; see the notes after the results.", "structure": {"cell": {"a": 5.764, "c": 11.387}, "sites": [["Li", "3a", 0, 0, 0], ["O", "6c", 0, 0, 0.4472], ["O", "18h", 0.1661, 0.8339, 0.7789]], "relaxed_in": "r²SCAN", "starting_structure": "a calculated one from the Materials Project"}, "values": {"band_gap_eV": 0.0, "gap_of_one_spin_eV": 4.13, "sizes_of_the_largest_moments_within_atomic_spheres_μB": {"O": 0.55}}, "ground_state": {"method": "r²SCAN", "program": "dft", "energy_above_hull_meV_per_atom": 56, "band_gap_eV": 0.0, "magnetic_order": "ferrimagnetic", "kind_of_order_is_decided_in_this_method": false}, "notes_on_the_results": {"notes": ["The bands touch, cross or nearly do, so any gap is under 0.05 eV.", "The band edges aren't followed once the gap has closed, so how far the bands overlap or have crossed is unknown.", "It is a half-metal in HSE06: the majority spin has a gap of 4.13 eV, with the Fermi level about 2.4 eV above the gap's lower edge.", "In r²SCAN it is a half-metal too.", "The remaining notes are on the crystal's structure and ground state.", "The crystal's relaxation began in space group Cm with 9 atoms in the primitive cell, and ended within 0.03 Å of the higher symmetry of space group R-3m.", "The magnetic order is undecided, since the lowest states are too close to rank with confidence.", "The crystal's O₂ or O₃ groups have unpaired electrons, which r²SCAN spreads into a band. The superoxides of K, Rb and Cs are really insulators (Kováčik et al., 2012, arXiv:1206.1423), and this crystal may well be one too."]}, "run_times": {"this_property": ["HSE06 single point with band energies (9 atoms, 150 k-points, bands at 7 k-points, spin-polarised): 44 s on 16 vCPUs (AMD EPYC)."]}}